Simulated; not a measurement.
{"formula": "IrVO5", "space_group": "C2/c", "property": "vacancy", "of": {"defect": "Ir vacancy", "charge": 0}, "method": {"name": "r²SCAN supercell, relaxed in a fixed cell", "program": "dft", "known_error": "In 25 pure metals the vacancy's energy was 0.3 eV from the measured one on average and up to 1.1 eV off; no alloy or metallic compound was checked, and of magnetic compounds only two oxides, whose O vacancies were 0.3 and 0.9 eV too high."}, "notes": ["The values leave out spin–orbit coupling.", "The remaining notes are on the crystal's structure and ground state.", "Without a U, r²SCAN can turn an insulating oxide or halide with moments into a metal.", "r²SCAN can give a metal moments that are too large, or that the real one lacks, and can choose the wrong order."], "caution": "The crystal's structure or ground state is in some doubt; see the notes after the results.", "values": {"formation_energy_with_its_atom_put_in_its_element_eV": null, "element_as": null, "change_of_net_moment_muB": null}, "structure": {"cell": {"a": 7.637, "b": 7.628, "c": 7.215, "beta": 119.27}, "sites": [["Ir", "4a", 0, 0, 0], ["V", "4e", 0, 0.3844, 0.25], ["O", "4e", 0, 0.9535, 0.25], ["O", "8f", 0.0161, 0.2506, 0.4469], ["O", "8f", 0.2065, 0.4809, 0.844]], "relaxed_in": "r²SCAN", "starting_structure": "a calculated one from the Alexandria database"}, "ground_state": {"method": "r²SCAN", "program": "dft", "energy_above_hull_meV_per_atom": 65, "magnetic_order": "antiferromagnetic"}, "notes_on_the_results": {"notes": ["Its energy isn't settled. It changes the moments of atoms over 5.0 Å away by up to 0.5 μB, so the supercell has left the crystal's magnetic state. In a supercell of 70 atoms that repeats every 10.4 Å, the calculation gave 6.15 eV for the vacancy, against fcc Ir (space group Fm-3m). The cell's net moment changed by 2.15 μB. A lone vacancy's energy in this crystal may be very different, so nothing here counts as a value. A learned potential (PET-OMat) gave DFT its first guess.", "The remaining notes are on the crystal's structure and ground state.", "Spin–orbit coupling takes the ground state's density of states at the Fermi level from 0.11 to 0.15 per eV per atom.", "The moments vanish in a run with spin–orbit coupling, so the magnetic order that is given may exist only without it."]}, "run_times": {"this_property": ["The learned potential PET-OMat, relaxations of a supercell with a vacancy (69 atoms, 1 defect position): 4.2 min on 16 vCPUs (AMD EPYC).", "r²SCAN relaxation in a fixed cell, 4 runs (3×3×3 k-mesh, spin-polarised): from 2.5 min (70 atoms, 6 steps) to 5.1 min (69 atoms, 10 steps) on 16 vCPUs (AMD EPYC), summing to 14 min.", "r²SCAN single point, 3 runs (spin-polarised): from 62 s (14 atoms, 900 k-points) to 4.7 min (69 atoms, 180 k-points) on 16 vCPUs (AMD EPYC), summing to 7.2 min.", "r²SCAN single point (14 atoms, 135 k-points, spin-polarised): 27 s on 4 vCPUs (Intel Xeon 6975P-C).", "Together these used 6.9 vCPU-hours.", "Its runs, timed or not, include those on the perfect crystal, but not any shared ones behind its element's energy."]}}